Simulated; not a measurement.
{"formula": "MnGe", "space_group": "P6_3/mmc", "property": "magnetic ground state among collinear orders", "method": {"name": "r²SCAN", "program": "dft", "known_error": "On metals of V to Ni other than oxides and halides in our tests, it told rightly whether a magnet has a net moment or is an antiferromagnet in 82 of 96, made strong magnets' net moments 14% too large on average, and gave moments to 13 of 22 that have no magnetic order. Its competing phases and elements may have used any of our builds. Put on one zero, their energies agreed within 0.13 meV per atom in nine of ten, but about one magnetic run in fifty ended in another state."}, "notes": ["The moments are spins alone, and a site's is that within a sphere whose radius is about 0.4 of its atom's shortest bond.", "The polarisation is averaged over about 0.1 eV.", "Moments that are too large can reverse the polarisation's sign, as they do in iron.", "In our tests r²SCAN made most magnetic metals' net moments too large, a few by over half. A weak moment can be several times too large, and even a large one may not be real.", "r²SCAN's large moments on Mn made several metals' volumes over 5% too large in our tests."], "caution": "Some of these results are doubtful; see the notes after them.", "structure": {"cell": {"a": 3.59, "c": 5.834}, "sites": [["Mn", "2a", 0, 0, 0], ["Ge", "2c", "1/3", "2/3", 0.25]], "relaxed_in": "r²SCAN", "starting_structure": "a calculated one from the Open Quantum Materials Database"}, "values": {"magnetic_order": "ferromagnetic", "kind_of_order_is_decided_in_this_method": true, "net_moment_μB_per_formula_unit": 3.06, "magnetisation_T": 1.1, "site_moments_μB": {"Mn": 3.31, "Ge": -0.23}, "spin_polarisation_at_fermi_level_percent": 25, "list_of_orders": [{"order": "parallel spins", "energy_meV_per_magnetic_atom": 0}, {"order": "spins opposed in none of the Mn–Mn pairs at 2.93 Å, 1/3 at 3.59 Å and 2/3 at 6.21 Å", "energy_meV_per_magnetic_atom": 58}, {"order": "spins opposed in none of the Mn–Mn pairs at 2.93 Å, 2/3 at 3.59 Å and 2/3 at 6.21 Å", "energy_meV_per_magnetic_atom": 114}, {"order": "spins opposed in none of the Mn–Mn pairs at 2.93 Å, 2/3 at 3.59 Å and 1/3 at 6.21 Å", "energy_meV_per_magnetic_atom": 118}, {"order": "spins opposed in all of the Mn–Mn pairs at 2.93 Å, 2/3 at 3.59 Å and 1/3 at 6.21 Å", "energy_meV_per_magnetic_atom": 151}]}, "measured": ["Measured on MnGe (P213): ordered moment 1.81 μB (for Mn, in a model of a helix of constant moment, at 1.8 K, by neutron diffraction, on a powder).", "Measured on MnGe (B20 cubic, P213): ordered moment 1.83 μB (for Mn, 10 K, neutron powder diffraction).", "Measured on MnGe (cubic B20 (FeSi type), P213): saturation moment per atom 1 μB (ceramic, high-field magnetisation).", "Measured on MnGe (B20, P213): saturation moment per atom 0.95 μB (in a saturating field, 5 K, approximate; field-induced technical saturation above about 13 T, helimagnet, magnetization curves)."], "ground_state": {"method": "r²SCAN", "program": "dft", "energy_above_hull_meV_per_atom": 30}, "notes_on_the_results": {"notes": ["By their coarse meshes of k-points, the list's energies can be several meV off.", "The crystal's relaxation began in space group Pnma with 8 atoms in the primitive cell, and ended within 0.03 Å of the higher symmetry of space group P6_3/mmc.", "This is the lowest state found from 20 collinear starts. The list's distances and energies, per Mn, are from rougher runs with fewer k-points, on the structure relaxed from parallel spins. With the two compared states relaxed and with the full k-points, the best other state of short period (spins opposed in none of the pairs at 2.93 Å, 2/3 at 3.59 Å and 2/3 at 6.21 Å) lies 54 meV per Mn higher. An order that turns over less often, as with two layers up and two down, or unevenly, as with one spin in four, lies closer to parallel spins, at +26 meV per Mn with the full k-points, but isn't counted as the best other state. The list leaves out further states, from +123 up.", "The best other state, which lay at +114 meV per Mn in the rougher runs, has relaxed into a structure that differs from the ground state's by a strain of up to 4.1% and shifts of up to 0.39 Å. A start with parallel spins that is relaxed from there reaches no clearly lower form."]}}